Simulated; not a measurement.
{"formula": "Li2In2SiSe6", "space_group": "Cc", "property": "an insulator's quasiparticle gap, as photoemission measures it", "method": {"name": "G₀W₀, starting from the crystal as relaxed in r²SCAN+rVV10", "program": "dft", "settings": {"start": "HSE06"}, "as_run": ["G₀W₀ from HSE06, by the DFT code, on the structure that r²SCAN+rVV10 relaxed in the DFT code, with the screening's full dependence on frequency and without spin–orbit coupling or phonons."], "by_quantity": ["band gap, least direct gap: G₀W₀ from HSE06"], "in_general": "One step of many-body perturbation theory corrects a starting functional's band edges for screened exchange and correlation. Excitons, phonons and spin–orbit coupling, which usually lower absorption edges, are left out. Started from r²SCAN it averaged 0.1 eV above 24 simple solids' measured gaps, and started from HSE06 0.3, scattering by 0.2. From r²SCAN, shallow filled d levels left gaps too narrow, by 1.4 eV in CuCl and 0.5 in ZnO, probably partly because our basis is incomplete. The DFT code calculates the quasiparticle levels. Our own scripts extrapolate them in plane waves and k-points, interpolate the corrections onto the crystal's denser bands, and for heavy atoms may estimate spin–orbit coupling from its effect in r²SCAN.", "caveats": ["Those differ slightly, which adds to the error of any difference between the runs, and can by itself fail a check."]}, "notes": ["G₀W₀ from HSE06, by the DFT code, on the structure that r²SCAN+rVV10 relaxed in the DFT code, with the screening's full dependence on frequency and without spin–orbit coupling or phonons."], "values": {"band_gap_by_G₀W₀_from_HSE06_in_eV": 3.19, "least_direct_gap_by_G₀W₀_from_HSE06_in_eV": 3.19, "excess_of_the_least_direct_gap_over_the_band_gap_by_G₀W₀_from_HSE06_in_eV": 0}, "structure": {"cell": {"a": 12.67, "b": 7.368, "c": 12.614, "beta": 109.92}, "sites": [["Li", "4a", 0, 0.1016, 0], ["Li", "4a", 0.2102, 0.3007, 0.6654], ["In", "4a", 0.0222, 0.4035, 0.3127], ["In", "4a", 0.3441, 0.0674, 0.0095], ["Si", "4a", 0.2749, 0.2328, 0.2516], ["Se", "4a", 0.0178, 0.2544, 0.4978], ["Se", "4a", 0.1979, 0.2638, 0.0627], ["Se", "4a", 0.2044, 0.0191, 0.8029], ["Se", "4a", 0.2305, 0.4795, 0.335], ["Se", "4a", 0.3959, 0.2364, 0.6222], ["Se", "4a", 0.4635, 0.2485, 0.3021]], "relaxed_in": "r²SCAN+rVV10", "starting_structure": "a measured one from the Crystallography Open Database"}, "notes_on_the_results": {"notes": ["Band gap by G₀W₀: 3.19 eV, direct, at Γ.", "In HSE06, G₀W₀'s two edge states lie 2.46 eV apart. With bare exact exchange in place of HSE06's exchange and correlation they would lie 8.0 eV apart, so screening takes back 4.8 eV. The quasiparticles' weights Z are 0.79 at the top and 0.82 at the bottom.", "Convergence: 15 k-points, with the screening and the empty bands cut off at 100 eV, give an unconverged 3.03 eV. Extrapolating the mesh, from 4 and 15 points, changes that by +0.03 eV. Extrapolating the basis, by runs with harder PAW files and cutoffs of up to 260 eV on a coarser mesh, from r²SCAN, and by a remainder that is fitted to higher cutoffs in small cells, changes it by +0.12 eV. The numerical error is about ±0.06 eV, mostly from the basis.", "Spin–orbit coupling narrows r²SCAN's gap by 0.04 eV."], "on_the_method": {"caveats": ["The numerical error is about ±0.06 eV, mostly from the basis."], "uncertainty_of_the_calculation": {"band gap": "0.06 eV"}}}, "run_times": {"this_calculation": ["G₀W₀@HSE06 quasiparticle energies with their ground state (22 atoms, 4 k-points, 1,389 bands, 100 eV screening cutoff): 46 s on 16 vCPUs (Intel Xeon).", "G₀W₀@HSE06 quasiparticle energies with their ground state (22 atoms, 15 k-points, 1,389 bands, 100 eV screening cutoff): 3.9 min on 60 vCPUs (Intel Xeon).", "G₀W₀@r²SCAN quasiparticle energies with their ground state (22 atoms, 1 k-point, 1,389 bands, 100 eV screening cutoff): 18 s on 4 vCPUs (AMD EPYC).", "G₀W₀@r²SCAN quasiparticle energies with their ground state, 2 runs (22 atoms, 1 k-point): 2.4 min (1,500 bands, 105 eV screening cutoff) and 6.0 min (2,812 bands, 165 eV screening cutoff) on 16 vCPUs (Intel Xeon).", "G₀W₀@r²SCAN quasiparticle energies with their ground state (22 atoms, 1 k-point, 5,418 bands, 260 eV screening cutoff): 18 min on 60 vCPUs (Intel Xeon).", "r²SCAN+rVV10 single point with band energies (22 atoms, 24 k-points, bands at 5 k-points): 20 s on 16 vCPUs (Intel Xeon).", "r²SCAN single point (22 atoms, 24 k-points): 23 s on 4 vCPUs (AMD EPYC).", "r²SCAN single point (22 atoms, 75 k-points): 15 s on 16 vCPUs (AMD EPYC).", "r²SCAN single point with band energies (22 atoms, 24 k-points, bands at 54 k-points): 36 s on 16 vCPUs (Intel Xeon).", "r²SCAN single point with band energies, 2 runs (22 atoms, 24 k-points): 18 s (bands at 1 k-point) and 22 s (bands at 5 k-points) on 4 vCPUs (AMD EPYC).", "r²SCAN+SOC single point with band energies (22 atoms, 24 k-points, with a search for the band edges over many further k-points): 43 s on 16 vCPUs (AMD EPYC).", "Together these used 24 vCPU-hours."]}}